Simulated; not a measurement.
{"formula": "Sc2Ru3Ga", "space_group": "R-3m", "property": "electric field gradients and quadrupole couplings", "method": {"name": "r²SCAN", "program": "dft", "known_error": "In our tests on 74 crystals, none a known magnet or with a U, 83 quadrupole couplings lay typically 10% from the measured ones, but small ones can be far off, and in four salts with nearly degenerate d orbitals Fe's Mössbauer splittings were mostly 1.6 to 3 times too large."}, "notes": ["The gradients are for atoms at rest. Vzz is the tensor's principal value of largest size. A coupling is the size of eQVzz/h, for the isotope's tabulated quadrupole moment Q (Stone, IAEA, INDC(NDS)-0833, 2021).", "The gradients are those of the magnetic state, whose order, uneven filling of the orbitals or slight distortion can give a site a gradient or an asymmetry that the structure's symmetry forbids. Where it makes a site's atoms differ, the largest is given. An NQR line leaves out the hyperfine field of that order, which would split it.", "The remaining notes are on the crystal's structure and ground state.", "r²SCAN can give a metal moments that are too large, or that the real one lacks, and can choose the wrong order."], "caution": "Some of these results are doubtful; see the notes after them.", "values": {"sites": {"Sc": {"Vzz_1e21_V_per_m2": -0.87, "asymmetry": 0.0, "isotope": "45Sc", "quadrupole_coupling_size_MHz": 4.6, "highest_NQR_line_MHz": 0.987}, "Ru": {"Vzz_1e21_V_per_m2": -7.38, "asymmetry": 0.71, "isotope": "101Ru", "quadrupole_coupling_size_MHz": 82.1, "highest_NQR_line_MHz": 22.8}, "Ga": {"Vzz_1e21_V_per_m2": -8.76, "asymmetry": 0.0, "Vzz_axis": "along c", "isotope": "69Ga", "quadrupole_coupling_size_MHz": 36.2, "highest_NQR_line_MHz": 18.1}}}, "structure": {"cell": {"a": 5.256, "c": 12.342}, "sites": [["Sc", "6c", 0, 0, 0.3762], ["Ru", "9d", 0.5, 0, 0.5], ["Ga", "3a", 0, 0, 0]], "relaxed_in": "r²SCAN", "starting_structure": "a calculated one from the Alexandria database"}, "ground_state": {"method": "r²SCAN", "program": "dft", "energy_above_hull_meV_per_atom": 42, "magnetic_order": "ferromagnetic"}, "notes_on_the_results": {"notes": ["By Löwdin's projections, Ga's p orbital along the axis of Vzz holds 0.91 electrons, and the two across it 0.86 each on average. These counts move charge from anions to cations, so they compare only between sites with like neighbours, and to about 0.03 electron. In our tests an imbalance of under 0.2 electron followed the gradient poorly.", "At Sc and Ru, a coarser mesh of k-points may change the gradient by up to a quarter, or by 0.04 × 10²¹ V/m² where it is small.", "The remaining notes are on the crystal's structure and ground state.", "The ground state leaves out spin–orbit coupling, which is strong on Ru, and can change or remove the moments, and with them the order and any gap."]}, "run_times": {"this_property": ["r²SCAN single point with electric field gradients, 2 runs (6 atoms, spin-polarised): 31 s (13×13×13 k-mesh) and 60 s (16×16×16 k-mesh) on 16 vCPUs.", "r²SCAN single point (6 atoms, 1,024 k-points, spin-polarised): 52 s on 4 vCPUs (AMD EPYC).", "Together these used 28 vCPU-minutes."]}}